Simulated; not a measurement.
{"formula": "Rb2NaYbF6", "space_group": "R-3", "property": "refractive index and optical absorption", "method": {"name": "r²SCAN by independent particles, moved to HSE06's gap, without excitons, local fields, phonons or spin–orbit coupling", "program": "dft", "known_error": "We have no test on compounds of ytterbium, and in our tests on 54 other crystals with direct gaps over 1.2 eV, it missed the refractive index measured below the gap by 3% on average."}, "notes": ["Spin–orbit coupling, which is left out, splits a partly filled f shell, and may change the gap and this spectrum markedly.", "The onsets share the error of HSE06's gap. We have no test on such magnets, and in our tests on 44 magnetic insulators of 3d metals HSE06 missed the measured gap by 0.7 eV on average.", "The remaining notes are on the crystal's structure and ground state.", "r²SCAN binds trivalent Yb too weakly, by about 0.6 eV for each Yb atom beyond its usual error, and divalent YbCl₂ by 0.4, in our tests against measurement. It also puts Yb's filled 4f levels too high, which narrows the gap of a compound of divalent Yb or closes it.", "Beside the open 4f shell of trivalent Ce, Eu or Yb, the gap in r²SCAN usually opens at the 4f levels, and was 4 to 8 times too narrow in our tests on five oxides.", "With spin–orbit coupling a gap in r²SCAN is usually too narrow, so it needn't be nearer the real one than the gap without.", "r²SCAN can choose the wrong magnetic order, or give one to a crystal that really has none."], "caution": "Some of these results are doubtful; see the notes after them.", "structure": {"cell": {"a": 6.221, "c": 15.1}, "sites": [["Rb", "6c", 0, 0, 0.2489], ["Na", "3a", 0, 0, 0], ["Yb", "3b", 0, 0, 0.5], ["F", "18f", 0.0089, 0.4829, 0.247]], "relaxed_in": "r²SCAN", "starting_structure": "a guess, made by putting other elements into another crystal's structure, and relaxing or resizing it with learned potentials"}, "values": {"refractive_index_at_long_wavelengths": 1.38, "electronic_permittivity": 1.9, "refractive_index_at_589_nm": 1.38, "birefringence_at_long_wavelengths": 0.001, "birefringence_at_589_nm": 0.001, "abbe_number": 170, "onset_of_direct_absorption_at_1_per_μm_eV": 8.99, "onset_above_band_gap_eV": 2.21, "onset_of_direct_absorption_at_10_per_μm_eV": 10.43, "direct_absorption_at_589_nm_per_μm": 0, "efficiency_of_an_ideal_solar_cell_0.5_μm_thick_by_direct_absorption_percent": 0.0}, "ground_state": {"method": "r²SCAN", "program": "dft", "energy_above_hull_meV_per_atom": 0, "magnetic_order": "antiferromagnetic"}, "notes_on_the_results": {"notes": ["The shift to HSE06's gap, of 5.57 eV, is probably set by d or f levels. It would then be false for the other transitions, and this spectrum far from the real one.", "Every transition is moved up by 5.57 eV, which makes the least direct gap 6.80 eV, as in HSE06. That is also its band gap, to within 0.02 eV.", "The transition across r²SCAN's least direct gap is forbidden or nearly so: its Kane energy 2|p|²/m is under 0.01 eV. No transition at that point up to 3.0 eV higher has a mean Kane energy of 1 eV.", "Direct absorption that is under 1 per μm, but can still matter in a thick piece, begins at the least direct gap of 6.80 eV.", "Some polarisation reaches 1 per μm at 6.81 eV, and each has done so by 8.99 eV. But they don't all reach it at once until 9.99 eV. By axis, it is first reached at 8.98 eV across c and 6.82 eV along c.", "Up to 14 eV, the mean ε₂, smoothed by 0.1 eV, has peaks of 0.26 at 10.5 eV and 0.41 at 13.4 eV.", "The shift exceeds the gap that it corrects, so the strength of the absorption near the edge is uncertain. Where that absorption is strong, the index is uncertain too, even at long wavelengths. In a magnet one shift for all transitions is crude, and those within an ion's own shell, which colour many such crystals, are missing. r²SCAN misplaces the f levels of Yb, so the transitions from or to them are unreliable.", "The remaining notes are on the crystal's structure and ground state.", "The crystal's relaxation began in space group I4/m with 10 atoms in the primitive cell, and didn't keep that symmetry."]}, "run_times": {"this_property": ["HSE06 single point with band energies (20 atoms, 24 k-points, bands at 6 k-points, spin-polarised): 7.2 min on 16 vCPUs (AMD EPYC).", "r²SCAN single point with independent-particle optics, 2 runs (20 atoms, 108 k-points, spin-polarised): 36 s (1 k-point for the optics, 37 empty bands) and 26 min (79 empty bands, k·p interpolation between the k-points) on 16 vCPUs.", "Together these used 9.0 vCPU-hours."]}}